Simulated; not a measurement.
{"formula": "CeNiP2", "space_group": "I-4m2", "property": "relaxed structure and formation energy", "method": {"name": "r²SCAN", "program": "dft", "known_error": "On compounds other than oxides and halides in our tests, it missed measured formation enthalpies by 0.06 eV per atom and volumes by 1.6% on average. Its competing phases and elements may have used any of our builds. Put on one zero, their energies agreed within 0.13 meV per atom in nine of ten, but about one magnetic run in fifty ended in another state."}, "notes": ["A learned potential took the relaxation's first steps, and DFT finished it. No distortion of lower symmetry was looked for, except any that an order of spins or orbitals brings, so the crystal may be unstable against one.", "The hull is built from a list of measured and predicted phases of these elements, in the same method. Most of those were relaxed by a learned potential and then loosely by DFT, which in a few left the potential's cell as it was.", "In our tests the cohesive energies of 22 transition metals missed by 0.4 eV per atom on average, and a compound carries its elements' errors in proportion.", "The states at the Fermi level are averaged over about 0.1 eV.", "The formation energy is relative to fcc Ce, ferromagnetic fcc Ni and black P (measured enthalpies usually start from red P or else from white P, which lies higher).", "r²SCAN leaves the 4f electron of trivalent Ce at the Fermi level, which can make an insulator a metal. A partly filled 4f shell has several states in r²SCAN, and a calculation can end in one that is up to 0.1 eV per atom above the lowest."], "structure": {"cell": {"a": 3.918, "c": 8.917}, "sites": [["Ce", "2a", 0, 0, 0], ["Ni", "2c", 0, 0.5, 0.25], ["P", "4e", 0, 0, 0.3736]], "relaxed_in": "r²SCAN", "before_relaxation": {"source": "a guess, made by putting other elements into another crystal's structure, and relaxing or resizing it with learned potentials", "space_group": "I-4m2", "cell": {"a": 3.926, "c": 8.961}, "sites": [["Ce", "2a", 0, 0, 0], ["Ni", "2c", 0, 0.5, 0.25], ["P", "4e", 0, 0, 0.3754]]}}, "values": {"formation_energy_eV_per_atom": -1.168, "energy_above_hull_meV_per_atom": 0, "cohesive_energy_eV_per_atom": 5.02, "band_gap_eV": 0.0, "states_at_fermi_level_per_eV_per_atom": 0.51, "unenhanced_sommerfeld_coefficient_mJ_per_K2_per_mol_of_atoms": 1.19, "density_g_per_cm3": 6.33, "volume_Å3_per_atom": 17.11, "magnetic_order": "none", "dimensions_of_bonding": 3, "is_polar": false, "nearest_neighbours_Å": {"Ni–P": 2.25, "Ce–Ni": 2.97}, "neighbours": {"Ce": "4 Ni at 2.97 Å, 10 P (8 at 2.99 and 2 at 3.33 Å) and 4 Ce at 3.92 Å", "Ni": "4 P at 2.25 Å and 4 Ce at 2.97 Å [NiP₄ tetrahedron, angles 104 to 121°]", "P": "2 Ni at 2.25 Å, 1 P at 2.25 Å and 5 Ce (4 at 2.99 and 1 at 3.33 Å)"}, "shortest_distances_of_other_pairs_Å": {"Ni–Ni": 3.92}, "lowest_mixture_of_other_formulas": [{"formula": "CeNi2P2", "space_group": "Pnma", "share_of_atoms": 0.417, "formation_energy_eV_per_atom": -1.102, "structure_is_by_analogy": true}, {"formula": "CeP", "space_group": "Fm-3m", "share_of_atoms": 0.333, "formation_energy_eV_per_atom": -1.767, "structure_is_from": "the Materials Project"}, {"formula": "NiP2", "space_group": "Pnnm", "share_of_atoms": 0.25, "formation_energy_eV_per_atom": -0.436, "structure_is_by_analogy": true}], "energy_above_that_mixture_meV_per_atom": -10}, "notes_on_the_results": {"notes": ["Through its 10 P, Ce shares faces with 4 Ce and 4 Ni, edges with 12 Ce, and corners with 8 Ni. Through its 4 P, Ni shares faces with 4 Ce, and corners with 8 Ce and 4 Ni (Ni–P–Ni 121°).", "The NiP₂ in the mixture lies 20 meV per atom below a measured form, which is in space group C2/c (COD 1526196).", "Learned potentials relaxed some other structures of this formula and put them higher, and DFT didn't calculate them, so one may still be lower. The nearest are in space groups Pnma, Pmm2 and P4/nmm, and are estimated to lie about 25, 60 and 90 meV per atom higher.", "The relaxed crystal is itself among the listed phases, one built by analogy with a form of ThNiP₂.", "No lower state came from starting with parallel or opposed spins."]}, "run_times": {"relaxation_and_ground_state": ["The learned potential PET-OMat, first guess at the structure, which DFT may not use (4 atoms): 12 s on 4 vCPUs (AMD EPYC).", "r²SCAN single point, 7 runs: from 9 s (4 atoms, 512 k-points, light settings) to 43 s (8 atoms, 256 k-points, spin-polarised, light settings) on 4 vCPUs (Intel Xeon), summing to 2.6 min.", "r²SCAN relaxation (4 atoms, 600 k-points, 5 steps): 16 s on 4 vCPUs (Intel Xeon).", "r²SCAN relaxation (4 atoms, 3,200 k-points, 4 steps): 25 s on 16 vCPUs (Intel Xeon).", "r²SCAN single point (4 atoms, 512 k-points, spin-polarised, light settings): 31 s on 4 vCPUs (Intel Xeon).", "r²SCAN single point with band energies (4 atoms, 600 k-points, bands at 278 k-points): 28 s on 4 vCPUs (Intel Xeon).", "Together these used 23 vCPU-minutes."]}}